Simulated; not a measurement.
{"property": "hyperfine couplings of a paramagnetic defect, as ESR and ENDOR would see them", "host": "θ-Al₂O₃", "formula": "Al2O3", "defect": "Mg on a site of Al next to a vacancy of Al", "symbol": "Mg_Al–v_Al", "charge": -1, "spin_S": "3/2", "lies_on": "site 1 of Al's 2 kinds (4 O at a mean 1.77 Å in the crystal) and site 2 of Al's 2 kinds (6 O at a mean 1.93 Å in the crystal)", "method": "Every coupling is calculated by DFT, and not measured, in the plane-wave PAW program VASP 6.6.1 (a patched build), with the tensors as in Szász, Hornos, Marsman and Gali (Phys. Rev. B 88, 075202). Each is under its method's name: the screened hybrid HSE06; DD-PBE0, an unscreened hybrid with a share of 1/ε∞ = 0.332 of exact exchange (with ε∞ from r²SCAN in our DFT code); the meta-GGA r²SCAN; or the GGA PBEsol. With less exact exchange a trapped carrier tends to spread further. The cell has 190 sites, on r²SCAN's lattice from our DFT code, with the Γ point alone, a cutoff of 405 eV and the PAW files Al_GW, Mg_pv and O. The starting structure and the spin came from an earlier search over sites, shapes and spins, in r²SCAN and HSE06 in our DFT code. HSE06 relaxed it at that spin, aiming at forces under 0.05 eV/Å. Each method was then made self-consistent at that one structure and spin, from HSE06's orbitals. The contact term includes VASP's perturbative term for the core's polarisation at O, which VASP finds with a GGA's potential in every method. It leaves out the frozen core's polarisation at Al and Mg. No zero-field splitting is given, since this method can't give one for spins on heavier atoms or on separate anions. The calculation is scalar-relativistic, with no spin–orbit coupling, and so has no g shift and no orbital term. It has no vibrations either. Nuclear spins, moments and abundances are from EasySpin's table, after Stone (IAEA INDC(NDS)-0658 and 0650).", "lab_check": "For nuclei other than transition-metal guests' own, the method passed its check against 73 measured couplings of 45 centres: HSE06's median error in a coupling's size was 7%, with 65 within 30%. DD-PBE0's was 7%, r²SCAN's 10% and PBEsol's 19%. HSE06's median error in 16 measured quadrupole couplings' sizes was 8%, and 58 of 71 centres had the point group of their source's model. Signs weren't checked, and many of the measured values were read from abstracts or from others' tables. Another 8 measured centres have no finished calculation.", "known_error": "In tests in HSE06 on a few centres, the largest coupling of the atom with the most spin changed by up to 7% in a cell twice as large (5 centres, in SiC, AlN, Si₃N₄ and HfO₂), by up to 3% with a higher cutoff and finer grids (9 centres), and by under 1% when relaxed further (10). In the first two of those tests, weaker couplings changed by up to 11% and 6%. All of those were at the Γ point. For five more centres in smaller cells of InGaZnO₄, In₂O₃ and ZnO, three of them at a mean-value point, the higher cutoff and finer grids changed none by over 4%. In narrower gaps the spin reaches further, and the errors are larger: for Se⁺ in Si, in PBEsol, 512 sites on a mesh changed the nearest Si's coupling by about 20%, and a weaker one by over a factor of two. Each PAW file was tested on a few small radicals or free ions, against all-electron X2C in PySCF in the same functional, with the coupling's operator by our own code. Each isotope below has VASP's error in a for the worst test with s-like spin, and for the worst with pure p or d spin, whose a comes from polarisation alone, where there was such a test. Those errors are percentages of the all-electron HSE06 value, and a positive one lies on the side away from zero. With p or d spin, much of r²SCAN's and PBEsol's difference from HSE06 in a is this error in the core's treatment, so b and the atoms' spins compare the functionals more fairly. The field gradients weren't tested in that way. Quadrupole couplings of B, Zn, Ga, Ge and In may be somewhat off. Searching 61 defects again, with three times the random moves, found a lower state at 7 of their 183 stable charges (4%).", "definitions": "Couplings are for H = S·A·I, with the state's whole spin S, and include the sign of the isotope's magnetic moment. The isotropic part a is the contact term. The axial part b is half of the dipolar principal value of largest size, so an axial tensor has a + 2b along its axis and a − b across it. At g = 2, 28.0 MHz splits a line by 1 mT. Vzz is the electric field gradient's principal value of largest size, and η is |Vxx − Vyy|/|Vzz|. In the methods other than HSE06, b and Vzz are from the principal values whose axes lie nearest to HSE06's. An atom's spin is the net spin, in electrons, of all the space that is nearer to it than to any other atom, so a vacancy's is shared among its neighbours. The parts by angular momentum are those within its PAW sphere, which misses much of a diffuse orbital and can take in some of a neighbour's. Places are in Å from the defect's middle. They and the axes are in the Cartesian frame of the primitive cell below. A small v is a vacancy.", "notes": ["Another state, with Sz = 1/2, was relaxed too, and in HSE06 lies 0.00 eV above this one, which is too close to tell which is the ground state. That one has opposed spins, and so is a mixture of spin states, whose own energies usually lie further apart.", "The quadrupole coupling of Al may be somewhat too small, through its PAW file."], "structure_in_HSE06": {"in_words": "One Al lies between the sites, with 6 O at 1.85 to 1.95 Å. One Al lies between the sites, with 6 O at 1.80 to 1.99 Å. One Mg lies on a 6-fold site of Al, with 6 O at 1.99 to 2.15 Å. A 4-fold site of Al is empty, 1.76 Å from the Al, 4.44 Å from the Al and 3.16 Å from the Mg. A 4-fold site of Al is empty, 4.37 Å from the Al, 1.69 Å from the Al and 5.18 Å from the Mg. A 4-fold site of Al is empty, 1.73 Å from the Al, 1.81 Å from the Al and 5.17 Å from the Mg. A host's atom between the sites, with an empty site beside it, has sometimes just swung aside, with its bonds whole.", "atoms_as_element_x_y_z_spin": ["Al 1.12 0.00 -0.94 0.00", "Al 0.39 0.00 1.89 0.00", "Mg -2.70 0.00 -1.97 0.00", "O 0.74 1.32 0.44 0.00", "O 0.75 -1.33 0.44 0.00", "O 0.07 1.39 3.08 0.02", "O 0.06 -1.40 3.08 0.02", "O 1.38 -1.39 -2.12 0.02", "O 1.38 1.41 -2.12 0.02", "O 2.09 0.00 2.49 0.00", "O -0.04 0.00 -4.34 0.91", "O -1.32 0.00 1.08 0.54", "O 3.00 0.00 -0.72 0.00", "O -0.80 0.00 -1.03 0.44", "O -2.36 -0.01 4.29 0.83", "O -4.67 0.00 -2.29 0.00", "O -2.35 -1.59 -3.12 0.01", "O -2.36 1.59 -3.12 0.01", "O -2.90 1.57 -0.54 0.00", "O -2.90 -1.58 -0.53 0.00"]}, "spin_on_all_atoms_by_element": {"HSE06": {"Al": -0.04, "Mg": 0.0, "O": 3.04}, "DD-PBE0": {"Al": -0.05, "Mg": 0.0, "O": 3.05}, "r²SCAN": {"Al": -0.04, "Mg": 0.0, "O": 3.04}, "PBEsol": {"Al": -0.02, "Mg": 0.0, "O": 3.02}}, "isotopes": {"²⁷Al": {"I": "5/2", "γ/2π_MHz/T": 11.103, "Q_barn": 0.1466, "natural_abundance_percent": 100.0, "tests_on_radicals": {"with s-like spin": {"all_electron_a_in_HSE06_MHz": 640, "VASP's_error_percent": {"HSE06": -1, "r²SCAN": -5, "PBEsol": 0}}, "with pure p spin": {"all_electron_a_in_HSE06_MHz": -118, "VASP's_error_percent": {"HSE06": 4, "r²SCAN": 11, "PBEsol": -4}}, "VASP's_error_in_b_in_HSE06_percent": 0}}, "²⁵Mg": {"I": "5/2", "γ/2π_MHz/T": -2.608, "Q_barn": 0.199, "natural_abundance_percent": 10.0, "tests_on_radicals": {"with s-like spin": {"all_electron_a_in_HSE06_MHz": -177, "VASP's_error_percent": {"HSE06": 0, "r²SCAN": -6, "PBEsol": 0}}, "VASP's_error_in_b_in_HSE06_percent": 1}}, "¹⁷O": {"I": "5/2", "γ/2π_MHz/T": -5.774, "Q_barn": -0.0256, "natural_abundance_percent": 0.038, "tests_on_radicals": {"with s-like spin": {"all_electron_a_in_HSE06_MHz": -275, "VASP's_error_percent": {"HSE06": 3, "r²SCAN": 15, "PBEsol": 6}}, "with pure p spin": {"all_electron_a_in_HSE06_MHz": -58.8, "VASP's_error_percent": {"HSE06": 5, "r²SCAN": 69, "PBEsol": 19}}, "VASP's_error_in_b_in_HSE06_percent": 2}}}, "about_the_shells": "No symmetry was imposed on the runs. The approximate point group has those of the crystal's operations that keep the nearby atoms within 0.07 Å (0.2 Å in a flexible network, if its bonds match), and the main spins and their couplings within 15%, in HSE06 or on a mesh if one was run. Spins and tensors are averaged over it, since the supercell and its k-point often have less symmetry than the defect. Where they split like nuclei by more than that, the group found is too low. A shell is the nuclei of one element that lie about as far from the defect's middle and whose principal values match within about 5% of the largest, by symmetry or by chance. Its values are their mean, and its place, neighbours and axis are those of one of them. Only the defect's own atoms, those with the most spin and the most strongly coupled are given, and none that lies nearly as close to the defect's image in the next cell. The values are for one frozen structure, whose spin can be gathered on fewer atoms than ESR finds. A real centre that hops or tunnels between like distortions shows their average, and one on another of the host's sites may differ.", "approximate_point_group": "Cs", "shells": [{"nucleus": "²⁷Al", "count": 1, "role": "the defect's own", "place_Å": "0.39 0.00 1.89", "from_the_nearest_atom_with_the_most_spin_Å": 6.25, "neighbours": "6 O at 1.80 to 1.99 Å", "spin_on_each_atom": {"HSE06": -0.003, "DD-PBE0": -0.003, "r²SCAN": -0.003, "PBEsol": -0.002}, "spin_in_its_sphere_in_HSE06": {"s": -0.002, "p": -0.003}, "isotropic_a_MHz": {"HSE06": -4.82, "DD-PBE0": -4.91, "r²SCAN": -5.34, "PBEsol": -5.29}, "axial_b_MHz": {"HSE06": 0.26, "DD-PBE0": 0.26, "r²SCAN": 0.22, "PBEsol": 0.23}, "principal_values_in_HSE06_MHz": [-5.34, -4.82, -4.3], "quadrupole_coupling_eQVzz/h_MHz": {"HSE06": -7.24, "DD-PBE0": -7.19, "r²SCAN": -7.21, "PBEsol": -7.53}, "η_in_HSE06": 0.45}, {"nucleus": "²⁷Al", "count": 1, "role": "the defect's own", "place_Å": "1.12 0.00 -0.94", "from_the_nearest_atom_with_the_most_spin_Å": 3.6, "neighbours": "6 O at 1.85 to 1.95 Å", "spin_on_each_atom": {"HSE06": -0.002, "DD-PBE0": -0.002, "r²SCAN": -0.002, "PBEsol": -0.001}, "spin_in_its_sphere_in_HSE06": {"s": -0.001, "p": -0.002}, "isotropic_a_MHz": {"HSE06": -3.61, "DD-PBE0": -3.63, "r²SCAN": -4.02, "PBEsol": -3.91}, "axial_b_MHz": {"HSE06": -0.26, "DD-PBE0": -0.26, "r²SCAN": -0.24, "PBEsol": -0.24}, "principal_values_in_HSE06_MHz": [-4.13, -3.54, -3.16], "axis_of_b_in_HSE06": "0.00 1.00 0.00", "quadrupole_coupling_eQVzz/h_MHz": {"HSE06": 3.36, "DD-PBE0": 3.4, "r²SCAN": 3.09, "PBEsol": 3.14}, "η_in_HSE06": 0.66}, {"nucleus": "²⁵Mg", "count": 1, "role": "the defect's own", "place_Å": "-2.70 0.00 -1.97", "from_the_nearest_atom_with_the_most_spin_Å": 3.56, "neighbours": "6 O at 1.99 to 2.15 Å", "spin_on_each_atom": {"HSE06": 0.0, "DD-PBE0": 0.0, "r²SCAN": -0.001, "PBEsol": 0.0}, "isotropic_a_MHz": {"HSE06": 0.28, "DD-PBE0": 0.28, "r²SCAN": 0.29, "PBEsol": 0.28}, "axial_b_MHz": {"HSE06": -0.06, "DD-PBE0": -0.06, "r²SCAN": -0.06, "PBEsol": -0.06}, "principal_values_in_HSE06_MHz": [0.41, 0.28, 0.15], "quadrupole_coupling_eQVzz/h_MHz": {"HSE06": -4.73, "DD-PBE0": -4.69, "r²SCAN": -4.58, "PBEsol": -4.25}, "η_in_HSE06": 0.49}, {"nucleus": "¹⁷O", "count": 1, "role": "the one with the most spin in HSE06", "place_Å": "-0.04 0.00 -4.34", "neighbours": "2 Al at 1.90 Å", "spin_on_each_atom": {"HSE06": 0.907, "DD-PBE0": 0.925, "r²SCAN": 0.868, "PBEsol": 0.756}, "spin_in_its_sphere_in_HSE06": {"s": 0.013, "p": 0.714}, "isotropic_a_MHz": {"HSE06": -15.8, "DD-PBE0": -17.7, "r²SCAN": -33.9, "PBEsol": -9.6}, "core's_part_of_a_in_HSE06_MHz": 37.4, "axial_b_MHz": {"HSE06": -44.5, "DD-PBE0": -45.2, "r²SCAN": -43.1, "PBEsol": -36.7}, "principal_values_in_HSE06_MHz": [-105, 28.8, 28.7], "axis_of_b_in_HSE06": "0.88 0.00 0.48", "quadrupole_coupling_eQVzz/h_MHz": {"HSE06": -15.5, "DD-PBE0": -15.8, "r²SCAN": -14.9, "PBEsol": -12.4}, "η_in_HSE06": 0.23}, {"nucleus": "¹⁷O", "count": 1, "place_Å": "-2.36 -0.01 4.29", "from_the_nearest_atom_with_the_most_spin_Å": 8.94, "neighbours": "3 Al at 1.93 to 1.97 Å", "spin_on_each_atom": {"HSE06": 0.826, "DD-PBE0": 0.859, "r²SCAN": 0.739, "PBEsol": 0.585}, "spin_in_its_sphere_in_HSE06": {"s": 0.013, "p": 0.671}, "isotropic_a_MHz": {"HSE06": -19.4, "DD-PBE0": -21.9, "r²SCAN": -33.3, "PBEsol": -10.1}, "core's_part_of_a_in_HSE06_MHz": 35.3, "axial_b_MHz": {"HSE06": -42.1, "DD-PBE0": -43.5, "r²SCAN": -38.2, "PBEsol": -29.5}, "principal_values_in_HSE06_MHz": [-104, 22.8, 22.7], "axis_of_b_in_HSE06": "0.73 0.00 -0.68", "quadrupole_coupling_eQVzz/h_MHz": {"HSE06": -14.3, "DD-PBE0": -14.9, "r²SCAN": -12.5, "PBEsol": -8.84}, "η_in_HSE06": 0.0}, {"nucleus": "¹⁷O", "count": 1, "place_Å": "-1.32 0.00 1.08", "from_the_nearest_atom_with_the_most_spin_Å": 5.57, "neighbours": "3 Al at 1.89 to 1.91 Å and 1 O at 2.17 Å", "spin_on_each_atom": {"HSE06": 0.54, "DD-PBE0": 0.554, "r²SCAN": 0.515, "PBEsol": 0.479}, "spin_in_its_sphere_in_HSE06": {"s": 0.008, "p": 0.459}, "isotropic_a_MHz": {"HSE06": -10.7, "DD-PBE0": -12.3, "r²SCAN": -20.8, "PBEsol": -5.97}, "core's_part_of_a_in_HSE06_MHz": 25.1, "axial_b_MHz": {"HSE06": -29.6, "DD-PBE0": -30.5, "r²SCAN": -28.3, "PBEsol": -25.5}, "principal_values_in_HSE06_MHz": [-70.0, 19.0, 18.8], "axis_of_b_in_HSE06": "-0.36 0.00 0.93", "quadrupole_coupling_eQVzz/h_MHz": {"HSE06": -8.34, "DD-PBE0": -8.75, "r²SCAN": -7.7, "PBEsol": -6.55}, "η_in_HSE06": 0.26}, {"nucleus": "¹⁷O", "count": 1, "place_Å": "-0.80 0.00 -1.03", "from_the_nearest_atom_with_the_most_spin_Å": 3.4, "neighbours": "3 Al at 1.92 to 1.94 Å, 1 Mg at 2.13 Å and 1 O at 2.17 Å", "spin_on_each_atom": {"HSE06": 0.441, "DD-PBE0": 0.442, "r²SCAN": 0.43, "PBEsol": 0.408}, "spin_in_its_sphere_in_HSE06": {"s": 0.008, "p": 0.379}, "isotropic_a_MHz": {"HSE06": -12.5, "DD-PBE0": -14.1, "r²SCAN": -20.1, "PBEsol": -7.51}, "core's_part_of_a_in_HSE06_MHz": 20.8, "axial_b_MHz": {"HSE06": -24.7, "DD-PBE0": -24.9, "r²SCAN": -24.0, "PBEsol": -22.0}, "principal_values_in_HSE06_MHz": [-61.8, 12.3, 12.1], "axis_of_b_in_HSE06": "-0.18 0.00 0.98", "quadrupole_coupling_eQVzz/h_MHz": {"HSE06": -6.44, "DD-PBE0": -6.55, "r²SCAN": -6.11, "PBEsol": -5.32}, "η_in_HSE06": 0.21}, {"nucleus": "²⁷Al", "count": 2, "place_Å": "-1.14 -1.58 0.04", "from_the_nearest_atom_with_the_most_spin_Å": 4.78, "neighbours": "6 O at 1.82 to 1.95 Å", "spin_on_each_atom": {"HSE06": -0.007, "DD-PBE0": -0.009, "r²SCAN": -0.006, "PBEsol": -0.003}, "spin_in_its_sphere_in_HSE06": {"s": -0.004, "p": -0.004, "d": 0.001}, "isotropic_a_MHz": {"HSE06": -12.2, "DD-PBE0": -13.6, "r²SCAN": -9.68, "PBEsol": -7.72}, "axial_b_MHz": {"HSE06": 0.5, "DD-PBE0": 0.55, "r²SCAN": 0.42, "PBEsol": 0.34}, "principal_values_in_HSE06_MHz": [-12.7, -12.6, -11.2], "axis_of_b_in_HSE06": "-0.22 0.17 0.96", "quadrupole_coupling_eQVzz/h_MHz": {"HSE06": 5.06, "DD-PBE0": 5.19, "r²SCAN": 4.66, "PBEsol": 4.61}, "η_in_HSE06": 0.65}], "agreement_between_methods": {"about": "Each is against HSE06. The overlap is 1 − Σ|s − s′|/Σ(|s| + |s′|) over all atoms, and is 1 where their spins are the same. The counts and the mean are over the shells above that have a principal value of 5 MHz or more in HSE06, and the mean is of the changes' sizes, in the principal value whose axis lies nearest to that of HSE06's largest.", "DD-PBE0": {"overlap_of_the_atoms'_spins": 0.98, "shells_with_the_same_sign_of_a": "6 of 6", "same_strongest_shell": false, "mean_change_in_the_largest_principal_value_percent": 5}, "r²SCAN": {"overlap_of_the_atoms'_spins": 0.95, "shells_with_the_same_sign_of_a": "6 of 6", "same_strongest_shell": true, "mean_change_in_the_largest_principal_value_percent": 12}, "PBEsol": {"overlap_of_the_atoms'_spins": 0.84, "shells_with_the_same_sign_of_a": "6 of 6", "same_strongest_shell": true, "mean_change_in_the_largest_principal_value_percent": 22}}, "host_crystal": {"space_group": "C2/m", "primitive_cell_Å": ["0.0000 2.9100 0.0000", "-1.3533 0.0000 5.4554", "5.9045 -1.4550 -0.0128"], "supercell_matrix": [[4, -1, 0], [1, -1, -2], [3, 2, 1]], "nearest_image_Å": 12.9}, "run_times": ["a rough start in PBEsol or PBEsol+U, an HSE06 relaxation, and the couplings in HSE06 and then in the three other methods, in VASP (189 atoms): 5,740 s on 16 vCPUs (AMD EPYC).", "a rough start in PBEsol or PBEsol+U and an HSE06 relaxation of the other state, in VASP (189 atoms): 3,319 s on 16 vCPUs (AMD EPYC)."]}